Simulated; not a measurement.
{"formula": "Cr2Fe3Ge2", "space_group": "R3m", "property": "Bader charges", "method": {"name": "r²SCAN, with Bader's analysis of the density", "program": "our DFT code", "known_error": "In our tests on over 100 crystals, our DFT code's and VASP's mean charges of an element differed by 0.01 e in the median, and by about 0.3 e at most, in perchlorates, where our DFT code's match a calculation with all the electrons."}, "notes": ["Sites are numbered by element in the order of the structure's list, and are given only where an element's atoms differ by 0.05 e or more.", "A Bader charge is not an oxidation state: in a salt it's usually smaller, and in an alloy it also counts how the atoms share the space.", "Our own script averages the atoms' charges, and gives any maximum of the density on a bond between two like atoms of a non-metal or metalloid to those atoms.", "Electrons between the atoms, as in an electride, count as an atom's unless the density has a maximum there.", "The remaining notes are on the crystal's structure and ground state.", "r²SCAN puts the magnetic metals Cr, Fe and Co too low in energy beside many of their compounds, so one that has been made can seem unstable, most of all where that element is among its competing phases.", "r²SCAN can give a metal moments that are too large, or that the real one lacks, and can choose the wrong order."], "caution": "The crystal's structure or ground state is in some doubt; see the notes after the results.", "values": {"mean_charges_e": {"Cr": 0.63, "Fe": 0.05, "Ge": -0.71}, "charges_of_unlike_sites_e": {"Cr1": 0.71, "Cr2": 0.56, "Fe1": -0.03, "Fe2": 0.08, "Fe3": 0.1, "Ge1": -0.56, "Ge2": -0.85}, "mean_basin_volumes_Å3": {"Cr": 11.6, "Fe": 11.9, "Ge": 17.3}}, "structure": {"cell": {"a": 4.092, "c": 19.329}, "sites": [["Cr", "3a", 0, 0, 0], ["Cr", "3a", 0, 0, 0.4382], ["Fe", "3a", 0, 0, 0.1406], ["Fe", "3a", 0, 0, 0.5716], ["Fe", "3a", 0, 0, 0.8602], ["Ge", "3a", 0, 0, 0.2665], ["Ge", "3a", 0, 0, 0.7252]], "relaxed_in": "r²SCAN", "starting_structure": "a calculated one from the Open Quantum Materials Database"}, "ground_state": {"method": "r²SCAN", "program": "our DFT code", "energy_above_hull_meV_per_atom": 83, "magnetic_order": "ferrimagnetic", "kind_of_order_is_decided_in_this_method": false}, "notes_on_the_results": {"notes": ["The remaining notes are on the crystal's structure and ground state.", "The crystal's relaxation moved far from the starting structure.", "The magnetic order is undecided, since the lowest states are too close to rank with confidence."]}, "run_times": {"this_property": ["Our DFT code, r²SCAN single point with Bader charges (7 atoms, 864 k-points, spin-polarised): 2.2 min on 4 vCPUs (AMD EPYC)."]}}